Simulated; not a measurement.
{"material": "amorphous SiO₂/largely crystalline HfO₂ with an oxide layer of 50% Al and 50% P", "family": "dipole layers between amorphous silica and largely crystalline hafnia", "design": {"dopant": "P", "codopant": "Al", "share": 50}, "added_cations_1e14_per_cm2": {"Al": 3.63, "P": 3.63}, "method": "Learned potentials made this structure. NEP89 quenched the two films, and PET-MAD relaxed them, and then, with every mass set to 25 u, melted the middle of the stack at 5000 K, held it at 3200 K for 4.5 ps, cooled it to 1400 K in 9 ps and then to 100 K, and relaxed it. r²SCAN at 500 eV (PAW, Γ point, dipole correction) then relaxed it for up to 12 steps, towards 0.12 eV/Å. Atoms tagged 0 stayed where the potentials put them, and those tagged 2 moved as one body. The undoped stacks' and crystalline oxides' values were calculated beforehand in the DFT code, with the same PAW files. A threshold shift is the vacuum step of a blank, which is the same stack with a layer of HfO₂, less this stack's. In trials with P alone, no chain of bonds joined the silica to the hafnia in 3 of 16 cells. The shift of such a cell is that of two separate faces with the oxide between them, and not of a bonded gate stack.", "check_against_measurements": "This method missed its check: for six elements, differences between mean shifts were 0.32 V off, where 0.25 was allowed and predicting no change gives 0.44. That supports a large change's direction, and not its size. The other quantities are unchecked. Measured with Al alone, in other stacks: +40 mV for each 10¹⁴/cm² (Suarez-Segovia et al., IEEE Electron Device Letters), and +0.12 V for 0.56 nm of its oxide (Zheng et al., IEEE Transactions on Electron Devices, 2022). No measured shift was compared for P.", "limits": "There is no silicon channel, gate metal or fixed charge, and the layer was put at the interface by hand. The potentials have no explicit long-range electrostatics. PET-MAD's energies favour large dipoles more than r²SCAN's do, so it probably exaggerates differences between layers. The slab's free faces can set its gap. The melt's height is fixed by an assumed volume for each oxide, which the added thickness mostly repeats.", "note": "This is one small glass. Its step scatters from glass to glass by 0.6 to 1.2 V, depending on the layer, so only the mean of many is a prediction. A state's shares are as the DFT code divides it among the atoms, and another division would give other shares.", "zero_of_the_shifts": "The blank only adds HfO₂ to HfO₂, which should shift nothing, yet its vacuum step lies 0.26 ± 0.05 V from that of the stack with no layer, for an unknown cause. So the zero of these shifts is unsure by about that much, and those from the blank were mostly more negative than the measured ones. This layer's mean shift is negative from the blank and positive from the stack with no layer, so the calculation doesn't show which way it moves a threshold.", "threshold_shift_of_all_cells_V": {"mean": -0.025, "standard_error": 0.11, "cells": 124, "mean_from_the_stack_with_no_layer": 0.246}, "r2SCAN": {"vacuum_step_hafnia_less_silica_eV": -0.224, "slab_gap_eV": 4.23, "highest_filled_state_shares": {"Si": 0.0, "O": 0.95, "Hf": 0.04, "P": 0.0, "Al": 0.0}, "lowest_empty_state_shares": {"Si": 0.25, "O": 0.67, "Hf": 0.07, "P": 0.0, "Al": 0.01}, "threshold_shift_V": -1.172, "largest_force_left_eV_per_angstrom": 0.085, "dopants": {"Al": {"effective_coordination_number": 4.26, "oxygen_bond_angstrom": 1.793, "share_of_its_oxygens_on_Si": 0.35, "share_of_its_oxygens_on_Hf": 0.47}, "P": {"effective_coordination_number": 3.97, "oxygen_bond_angstrom": 1.54, "share_of_its_oxygens_on_Si": 0.0, "share_of_its_oxygens_on_Hf": 0.81}}, "Si_O_Si_bridges": 44, "oxygens_on_one_Si": 7, "O_O_bonds": 0}, "structure_from_the_learned_potentials": {"cell_angstrom": [10.5, 10.5, 29.0], "elements": "Si O O Si O O O O O O O O O O Si O O O O Si O Si O Si O O O Si O O Si O Si Si O O O O O Si O O Si Si Si Si Si O O O O O O Si Si O O O Si Si Si Si O O O O O O Si Si O O O O Hf O O Hf Hf O O Hf O O O O O Hf Hf O O Hf Hf O O Hf O O O O O Hf O O O Hf Hf Hf O O Hf O O O Hf O O O O O O O O Hf O Hf Hf Hf Hf O O O O O O O O Hf Hf Hf Hf O O O O P Al O O O O O Al O O P O Al O P O O O O O P Al O", "tags": "100111110011010010000000101011011001100100010100000110010011110011111001221221222221111112221121211121212221121212221122112211212111221212221111111111111111111111111111", "positions_angstrom": [[6.305, 5.707, 9.388], [6.033, 1.217, 6.093], [3.886, 8.082, 8.409], [3.806, 3.167, 13.451], [1.215, 1.252, 11.725], [10.382, 6.832, 11.398], [10.276, 0.292, 9.644], [6.614, 4.285, 10.071], [4.447, 2.524, 7.82], [1.002, 2.716, 5.056], [3.139, 3.124, 11.978], [7.707, 2.089, 11.051], [8.086, 0.843, 7.779], [1.651, 7.808, 9.657], [3.244, 1.565, 8.349], [6.092, 9.52, 7.625], [0.965, 4.597, 12.01], [9.304, 9.105, 7.828], [6.905, 5.936, 5.822], [1.547, 9.244, 5.66], [5.449, 5.414, 8.072], [9.769, 4.477, 8.289], [0.288, 3.91, 7.188], [2.596, 6.413, 5.783], [6.469, 0.056, 12.191], [10.462, 9.365, 5.381], [7.895, 10.104, 10.039], [6.982, 0.121, 6.795], [3.242, 4.677, 13.975], [5.362, 3.544, 13.455], [2.14, 1.703, 5.671], [8.893, 4.498, 11.372], [3.862, 7.544, 13.076], [4.805, 9.402, 8.596], [7.857, 9.764, 5.727], [8.843, 3.34, 9.013], [2.355, 7.068, 12.274], [8.753, 5.523, 7.598], [1.642, 5.239, 5.185], [2.705, 1.757, 11.297], [5.622, 3.816, 5.92], [9.032, 7.354, 5.764], [8.516, 5.862, 6.034], [7.797, 0.507, 11.382], [4.952, 2.414, 6.269], [0.144, 0.15, 11.236], [9.152, 8.893, 6.192], [4.192, 6.049, 5.763], [2.104, 0.169, 5.119], [2.278, 7.878, 5.078], [9.487, 4.816, 5.174], [2.638, 2.022, 9.728], [0.843, 9.245, 11.678], [5.515, 5.344, 6.436], [2.284, 7.912, 8.16], [5.21, 9.544, 10.136], [2.138, 6.531, 7.338], [2.01, 1.713, 7.307], [8.918, 10.349, 8.802], [1.192, 7.743, 11.202], [10.327, 5.218, 11.091], [8.015, 3.527, 10.408], [3.814, 0.082, 8.187], [1.738, 9.137, 7.263], [0.125, 5.131, 9.491], [9.262, 0.269, 12.146], [6.702, 7.078, 9.888], [3.907, 0.738, 11.598], [5.007, 10.072, 11.626], [0.465, 4.179, 5.598], [3.65, 2.209, 5.321], [4.32, 8.98, 12.574], [7.269, 10.195, 23.878], [2.021, 3.184, 23.895], [10.163, 3.59, 18.624], [2.021, 10.189, 23.883], [4.464, 6.681, 23.944], [9.863, 9.982, 18.676], [5.893, 3.184, 22.403], [9.708, 3.188, 23.941], [7.268, 3.192, 23.871], [0.648, 10.19, 22.411], [9.71, 6.691, 23.935], [5.245, 0.368, 15.735], [0.903, 8.585, 18.683], [2.931, 1.914, 17.248], [3.043, 3.335, 19.921], [3.259, 0.671, 15.808], [7.269, 4.756, 19.739], [2.021, 6.691, 23.893], [4.464, 3.179, 23.939], [0.65, 3.19, 22.42], [2.609, 9.489, 19.214], [8.899, 8.052, 18.844], [10.034, 4.939, 22.126], [7.185, 8.499, 19.8], [2.057, 8.437, 21.931], [0.994, 0.164, 19.998], [0.65, 2.956, 20.236], [10.039, 3.405, 16.492], [7.305, 8.438, 21.926], [10.474, 6.787, 18.429], [10.032, 8.44, 22.12], [10.064, 9.548, 16.659], [2.06, 4.942, 21.938], [8.563, 8.439, 23.508], [3.313, 1.432, 23.516], [0.091, 9.883, 14.94], [4.433, 5.585, 19.071], [7.307, 4.947, 21.922], [2.478, 5.296, 19.888], [4.464, 10.182, 23.942], [7.868, 0.094, 17.964], [9.71, 10.189, 23.934], [8.56, 1.439, 23.505], [7.304, 1.44, 21.92], [0.897, 6.52, 20.31], [5.996, 3.172, 20.232], [10.032, 1.442, 22.121], [4.777, 1.432, 22.12], [8.653, 10.26, 20.259], [9.187, 5.292, 19.151], [4.782, 4.935, 22.128], [3.313, 8.431, 23.517], [6.636, 6.622, 20.344], [4.261, 2.554, 18.536], [8.56, 4.939, 23.508], [6.885, 1.089, 16.49], [5.894, 10.185, 22.409], [3.42, 0.822, 19.546], [3.317, 1.904, 14.267], [0.648, 5.67, 14.539], [2.057, 1.444, 21.932], [4.781, 8.433, 22.126], [6.0, 5.357, 15.457], [7.27, 6.69, 23.887], [3.104, 9.517, 17.292], [0.651, 6.69, 22.416], [5.899, 6.685, 22.414], [3.316, 4.932, 23.522], [7.27, 1.222, 19.773], [8.404, 2.904, 19.358], [6.027, 10.127, 20.291], [3.429, 7.632, 19.526], [10.183, 7.919, 14.509], [0.114, 6.767, 15.454], [5.108, 5.199, 13.97], [2.034, 9.6, 15.054], [4.981, 6.444, 12.781], [6.958, 3.085, 16.09], [3.799, 6.962, 17.1], [5.696, 7.894, 18.412], [1.797, 5.419, 13.267], [6.826, 4.937, 17.773], [0.796, 1.368, 15.446], [4.445, 7.025, 18.468], [5.953, 1.575, 18.186], [2.81, 8.123, 16.104], [10.301, 1.458, 17.808], [10.129, 1.904, 16.296], [1.259, 7.255, 16.408], [8.905, 1.22, 15.6], [1.232, 4.998, 18.339], [3.445, 7.46, 14.597], [4.749, 3.808, 16.977], [6.138, 4.302, 16.565], [2.002, 1.739, 20.182], [9.592, 6.32, 16.478]]}, "structure_after_r2SCAN": {"cell_angstrom": [10.5, 10.5, 29.0], "elements": "Si O O Si O O O O O O O O O O Si O O O O Si O Si O Si O O O Si O O Si O Si Si O O O O O Si O O Si Si Si Si Si O O O O O O Si Si O O O Si Si Si Si O O O O O O Si Si O O O O Hf O O Hf Hf O O Hf O O O O O Hf Hf O O Hf Hf O O Hf O O O O O Hf O O O Hf Hf Hf O O Hf O O O Hf O O O O O O O O Hf O Hf Hf Hf Hf O O O O O O O O Hf Hf Hf Hf O O O O P Al O O O O O Al O O P O Al O P O O O O O P Al O", "tags": "100111110011010010000000101011011001100100010100000110010011110011111001221221222221111112221121211121212221121212221122112211212111221212221111111111111111111111111111", "positions_angstrom": [[6.294, 5.745, 9.383], [6.033, 1.217, 6.093], [3.886, 8.082, 8.409], [3.582, 3.419, 13.446], [1.241, 1.326, 11.704], [10.25, 6.914, 11.284], [10.249, 0.414, 9.612], [6.58, 4.326, 10.069], [4.447, 2.524, 7.82], [1.002, 2.716, 5.056], [3.04, 3.325, 11.917], [7.617, 2.098, 10.977], [8.086, 0.843, 7.779], [1.624, 7.82, 9.635], [3.244, 1.565, 8.349], [6.092, 9.52, 7.625], [0.809, 4.766, 12.169], [9.304, 9.105, 7.828], [6.905, 5.936, 5.822], [1.547, 9.244, 5.66], [5.449, 5.414, 8.072], [9.769, 4.477, 8.289], [0.288, 3.91, 7.188], [2.596, 6.413, 5.783], [6.462, 0.063, 12.183], [10.462, 9.365, 5.381], [7.916, 10.088, 10.046], [6.982, 0.121, 6.795], [3.023, 4.922, 13.993], [5.14, 3.791, 13.527], [2.14, 1.703, 5.671], [8.84, 4.501, 11.339], [3.627, 7.812, 13.132], [4.805, 9.402, 8.596], [7.857, 9.764, 5.727], [8.801, 3.353, 8.978], [2.172, 7.231, 12.3], [8.753, 5.523, 7.598], [1.642, 5.239, 5.185], [2.717, 1.899, 11.289], [5.622, 3.816, 5.92], [9.032, 7.354, 5.764], [8.516, 5.862, 6.034], [7.774, 0.532, 11.36], [4.952, 2.414, 6.269], [0.13, 0.273, 11.206], [9.152, 8.893, 6.192], [4.192, 6.049, 5.763], [2.104, 0.169, 5.119], [2.278, 7.878, 5.078], [9.487, 4.816, 5.174], [2.626, 2.068, 9.705], [0.753, 9.332, 11.565], [5.515, 5.344, 6.436], [2.284, 7.912, 8.16], [5.168, 9.599, 10.144], [2.138, 6.531, 7.338], [2.01, 1.713, 7.307], [8.922, 10.362, 8.8], [1.071, 7.821, 11.15], [10.25, 5.276, 11.103], [7.969, 3.539, 10.37], [3.814, 0.082, 8.187], [1.738, 9.137, 7.263], [0.126, 5.079, 9.521], [9.251, 0.414, 12.128], [6.702, 7.129, 9.834], [4.016, 0.99, 11.565], [4.963, 10.198, 11.614], [0.465, 4.179, 5.598], [3.65, 2.209, 5.321], [4.109, 9.204, 12.527], [6.949, 10.767, 23.925], [1.701, 3.756, 23.942], [9.839, 4.121, 18.651], [1.701, 10.76, 23.93], [4.144, 7.253, 23.991], [9.549, 10.507, 18.772], [5.574, 3.756, 22.451], [9.388, 3.76, 23.988], [6.948, 3.763, 23.918], [0.328, 10.761, 22.458], [9.39, 7.263, 23.982], [4.967, 0.821, 15.815], [0.59, 9.118, 18.762], [2.673, 2.438, 17.236], [2.714, 3.873, 19.952], [2.982, 1.094, 15.901], [6.952, 5.318, 19.793], [1.701, 7.263, 23.941], [4.145, 3.751, 23.986], [0.33, 3.762, 22.467], [2.286, 9.979, 19.318], [8.581, 8.589, 18.921], [9.714, 5.511, 22.173], [6.853, 9.066, 19.847], [1.737, 9.008, 21.979], [0.677, 0.69, 20.09], [0.319, 3.492, 20.261], [9.741, 3.862, 16.518], [6.985, 9.01, 21.974], [10.143, 7.325, 18.488], [9.712, 9.012, 22.167], [9.752, 9.989, 16.749], [1.74, 5.513, 21.986], [8.243, 9.011, 23.556], [2.993, 2.003, 23.564], [-0.212, 10.328, 15.043], [4.161, 6.074, 19.105], [6.987, 5.518, 21.97], [2.158, 5.848, 19.933], [4.144, 10.753, 23.989], [7.541, 0.574, 18.053], [9.39, 10.761, 23.982], [8.24, 2.011, 23.553], [6.984, 2.012, 21.967], [0.57, 7.067, 20.352], [5.685, 3.73, 20.28], [9.713, 2.014, 22.169], [4.457, 2.004, 22.167], [8.337, 10.819, 20.336], [8.873, 5.824, 19.208], [4.462, 5.507, 22.176], [2.993, 9.003, 23.564], [6.318, 7.186, 20.388], [3.948, 3.084, 18.58], [8.24, 5.511, 23.556], [6.591, 1.563, 16.582], [5.575, 10.757, 22.456], [3.072, 1.352, 19.562], [3.022, 2.163, 14.219], [0.425, 6.117, 14.611], [1.737, 2.016, 21.979], [4.461, 9.005, 22.173], [5.79, 5.77, 15.453], [6.95, 7.262, 23.935], [2.803, 9.972, 17.381], [0.331, 7.262, 22.464], [5.58, 7.257, 22.461], [2.996, 5.504, 23.569], [6.955, 1.786, 19.844], [8.081, 3.45, 19.384], [5.699, 10.693, 20.344], [3.055, 8.065, 19.536], [9.929, 8.362, 14.551], [-0.144, 7.22, 15.508], [4.886, 5.446, 14.017], [1.74, 10.034, 15.135], [4.757, 6.721, 12.877], [6.744, 3.561, 16.216], [3.543, 7.437, 17.114], [5.336, 8.446, 18.491], [1.568, 5.709, 13.387], [6.552, 5.499, 17.812], [0.504, 1.813, 15.511], [4.137, 7.511, 18.501], [5.648, 2.112, 18.25], [2.522, 8.581, 16.144], [10.004, 1.94, 17.865], [9.836, 2.36, 16.348], [0.975, 7.727, 16.478], [8.614, 1.657, 15.666], [0.908, 5.533, 18.394], [3.106, 7.861, 14.616], [4.506, 4.311, 17.014], [5.906, 4.787, 16.628], [1.68, 2.278, 20.228], [9.312, 6.776, 16.509]]}, "run_times": ["melt and quench of 2 cells with the learned potential PET-MAD, 64 runs (168 atoms): 2,604 to 7,128 s each on 4 vCPUs (AMD EPYC, Intel Xeon).", "r²SCAN relaxation, 127 runs (168 atoms): 114 to 1,436 s each on 16 vCPUs (AMD EPYC, Intel Xeon).", "HSE06 single point, 4 runs (168 atoms): 409 to 771 s each on 16 vCPUs (AMD EPYC, Intel Xeon)."]}